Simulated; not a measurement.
{"material": "La4RuCd", "space_group": "F-43m (216)", "method": "Plane-wave PAW DFT in our DFT code, on a perfect, fully ordered crystal, which may really be disordered, or stable only at another pressure or temperature. The main method, r²SCAN, relaxed it at 0 K within its space group, and searched its primitive cell for a lower electronic or magnetic state. Its Fermi surface is in r²SCAN, PBEsol, LAK (the meta-GGA of Lebeda, Aschebrock and Kümmel), HSE06 and r²SCAN with spin–orbit coupling, all from that structure and any moments, with no further search. Spin–orbit coupling is left out unless it's named. The interpolated bands were cut into sheets at a row of energies, for a thermal mean at 295 K, and Chambers's formula was summed over the electrons' semiclassical orbits on them, without magnetic breakdown. Except in any section on phonons, the scattering isn't calculated. Every state is assumed to have either the same mean free path λ or the same relaxation time, whose size then cancels from the weak-field Hall coefficient. In r²SCAN, PBEsol, LAK, HSE06 and r²SCAN with spin–orbit coupling the sheets are the program's coarser ones, since the run with the usual ones failed. The Hall tensors for assumed scattering in r²SCAN, PBEsol, LAK and HSE06, at 295 K, and any bands' parts of them, come instead from further runs, in which our own code summed the weak-field limit of Chambers's formula over the sheets' triangles, with no orbits. Those sheets were cut at the usual accuracy. In r²SCAN and LAK that sum took a denser row of energies, since its terms change sharply with energy.", "definitions": "The Hall tensor R is that of E = (R B) × J, and is negative for electrons. Its mean is a third of its trace. The Hall density is 1/|eR|, from that mean, and counts the carriers only for a single round pocket. ρλ is the resistivity times an equal path, and its mean is that of the mean conductivity. The Hall mobility is the size of the mean R over the mean resistivity, so in an anisotropic metal it mixes directions. It's left out where the anisotropy is extreme, or puts it above the mobility for every choice of axes. The ballistic conductance is per area of the named plane. x lies along a, y in the plane of a and b, and z at right angles to both.", "tests": "Our tests, as shares of a Hall tensor's largest component (or of 0.5e-10 m³/C, if that is more), for assumed scattering: in the main method, finer meshes and sheets moved about 4,000 metals' tensors at 0 K by a median 0.3%, about one in 100 by over 10%, and the worst by 56%. Our own sum over the triangles stands in for the orbits where the usual sheets failed, where ρλ differs over tenfold between directions, or where the tensors at 0 and 295 K lie very far apart. In PBEsol, VASP with BoltzTraP2 repeated 131 cells of up to 8 atoms within a median 2.5% for equal paths and 5% for equal times, though a tenth were over about 20% off, and the worst 73%. The finer settings moved the mean transverse magnetoresistance at 100 T nm by a median 0.3% of itself and up to 20%, where it's over 0.001%. HSE06's k-mesh is twice as coarse as the others', and neither it nor the phonons' meshes were tested.", "lab_check": "Our Hall coefficients missed their lab check, which was fixed beforehand for equal paths. In 15 nonmagnetic compounds at room temperature, two of them silicides and none an aluminide, the main method's differed from the measured ones by a median 59%, with one sign wrong, and 5 of 14 elements' signs were wrong too. For equal times the compounds' differed by 57%, with no sign wrong. With the phonons' own scattering they differed by 39%, with no sign wrong, in the 14 that gave a value. Most of the measurements are of films or were read off figures, and three doubtful ones were left out. Other studies of three of our worst misses, which we looked for only afterwards, differ from those used by up to tenfold and lie nearer to ours, so these figures may overstate our errors up to twofold.", "doubts": ["Some of these results are doubtful; see the notes after them."], "with_the_phonons'_scattering": "Its phonons weren't calculated, so its stability is unchecked too.", "Hall_coefficient_at_295_K_for_assumed_scattering_1e-10_m3_C": {"r²SCAN": {"equal_mean_free_paths": -0.664, "equal_relaxation_times": -13.7}, "PBEsol": {"equal_mean_free_paths": -3.5, "equal_relaxation_times": -22.1}, "LAK": {"equal_mean_free_paths": 0.506, "equal_relaxation_times": -10.4}, "HSE06": {"equal_mean_free_paths": 4.15, "equal_relaxation_times": -12.5}, "r²SCAN with spin–orbit coupling": {"equal_relaxation_times": -14.1}}, "its_mean_for_equal_paths": {"sign": "The methods disagree on its sign.", "range_across_methods_1e-10_m3_C": 7.65, "as_percent_of_their_mean_size": 370.0, "equal_times_give_the_opposite_sign_in": ["LAK", "HSE06"]}, "from_that_mean": {"r²SCAN": {"sign": "as of electrons", "Hall_density_1e22_per_cm3": 9.4, "Hall_density_per_atom": 2.81, "Hall_mobility_for_each_nm_of_path_cm2_V_s": 0.175}, "PBEsol": {"sign": "as of electrons", "Hall_density_1e22_per_cm3": 1.78, "Hall_density_per_atom": 0.533, "Hall_mobility_for_each_nm_of_path_cm2_V_s": 0.831}}, "by_band_in_r²SCAN_for_equal_paths": {"about": "The bands near the Fermi level, upwards in energy, but for those with next to no part. Two that a screw axis sticks together on a face of the zone count as one.", "bands": [{"percent_of_the_conductivity": 0.1, "part_of_the_mean_Hall_coefficient_1e-10_m3_C": 0.071}, {"percent_of_the_conductivity": 11.4, "part_of_the_mean_Hall_coefficient_1e-10_m3_C": 6.89}, {"percent_of_the_conductivity": 40.0, "part_of_the_mean_Hall_coefficient_1e-10_m3_C": 5.93}, {"percent_of_the_conductivity": 35.7, "part_of_the_mean_Hall_coefficient_1e-10_m3_C": -7.8}, {"percent_of_the_conductivity": 11.0, "part_of_the_mean_Hall_coefficient_1e-10_m3_C": -3.76}, {"percent_of_the_conductivity": 1.6, "part_of_the_mean_Hall_coefficient_1e-10_m3_C": -1.72}, {"percent_of_the_conductivity": 0.2, "part_of_the_mean_Hall_coefficient_1e-10_m3_C": -0.293}]}, "magnetoresistance": {"about": "The rise of the resistivity in a field, in % and to no finer than 0.001, for equal paths. It depends only on the field times the path. A mean is over fields and currents along x, y and z. These values have no lab check.", "transverse_mean": {"r²SCAN": {"100 T nm": 6.6, "1000 T nm": 140.0}, "PBEsol": {"100 T nm": 6.4, "1000 T nm": 140.0}, "LAK": {"100 T nm": 6.6, "1000 T nm": 140.0}, "HSE06": {"100 T nm": 6.4, "1000 T nm": 150.0}, "r²SCAN with spin–orbit coupling": {"100 T nm": 6.3, "1000 T nm": 130.0}}, "longitudinal_mean": {"r²SCAN": {"100 T nm": 3.3, "1000 T nm": 36.0}, "PBEsol": {"100 T nm": 3.4, "1000 T nm": 37.0}, "LAK": {"100 T nm": 3.2, "1000 T nm": 34.0}, "HSE06": {"100 T nm": 3.0, "1000 T nm": 31.0}, "r²SCAN with spin–orbit coupling": {"100 T nm": 3.2, "1000 T nm": 35.0}}}, "Fermi_surface": {"r²SCAN": {"rho_lambda_1e-16_ohm_m2": 37.9, "mean_speed_1e5_m_s": 1.64, "ballistic_conductance_1e15_S_m2": {"(001)": 0.198, "(110)": 0.197, "(111)": 0.197}}, "PBEsol": {"rho_lambda_1e-16_ohm_m2": 42.2, "mean_speed_1e5_m_s": 1.49, "ballistic_conductance_1e15_S_m2": {"(001)": 0.177, "(110)": 0.178, "(111)": 0.178}}, "LAK": {"rho_lambda_1e-16_ohm_m2": 37.5, "mean_speed_1e5_m_s": 1.68, "ballistic_conductance_1e15_S_m2": {"(001)": 0.201, "(110)": 0.199, "(111)": 0.198}}, "HSE06": {"rho_lambda_1e-16_ohm_m2": 41.3, "mean_speed_1e5_m_s": 1.93, "ballistic_conductance_1e15_S_m2": {"(001)": 0.181, "(110)": 0.182, "(111)": 0.18}}, "r²SCAN with spin–orbit coupling": {"rho_lambda_1e-16_ohm_m2": 41.4, "mean_speed_1e5_m_s": 1.58, "ballistic_conductance_1e15_S_m2": {"(001)": 0.182, "(110)": 0.181, "(111)": 0.181}}}, "at_0_K": {"Hall_coefficient_1e-10_m3_C": {"r²SCAN": {"equal_mean_free_paths": 7.53, "equal_relaxation_times": -6.54}, "PBEsol": {"equal_mean_free_paths": 11.2, "equal_relaxation_times": -19.2}, "HSE06": {"equal_mean_free_paths": 6.78, "equal_relaxation_times": -4.7}, "r²SCAN with spin–orbit coupling": {"equal_relaxation_times": -9.37}}, "largest_change_of_a_component_with_finer_meshes_and_sheets_in_r²SCAN": {"equal_mean_free_paths": {"1e-10_m3_C": 0.011, "percent_of_the_largest_component": 0.2}, "equal_relaxation_times": {"1e-10_m3_C": 0.01, "percent_of_the_largest_component": 0.1}}}, "copper_calculated_likewise": {"Hall_coefficient_at_295_K_1e-10_m3_C": {"with_the_phonons'_scattering": {"r²SCAN": -0.399, "PBEsol": -0.389, "RPBE": -0.477}, "equal_mean_free_paths": {"r²SCAN": -0.357, "PBEsol": -0.358, "LAK": -0.35, "HSE06": -0.375}, "equal_relaxation_times": {"r²SCAN": -0.452, "PBEsol": -0.453, "LAK": -0.444, "HSE06": -0.472}}, "transverse_magnetoresistance_at_100_T_nm_percent": {"r²SCAN": 0.027, "PBEsol": 0.027, "LAK": 0.027, "HSE06": 0.028}}, "structure_in_r²SCAN": {"conventional_cell": {"lengths_A": [14.2107, 14.2107, 14.2107], "angles_deg": [90.0, 90.0, 90.0]}, "primitive_vectors_A": [[0.0, 7.1054, 7.1054], [7.1054, 0.0, 7.1054], [7.1054, 7.1054, 0.0]], "fractional_sites": [["La", 0.096, 0.096, 0.096], ["La", 0.096, 0.096, 0.712], ["La", 0.096, 0.712, 0.096], ["La", 0.712, 0.096, 0.096], ["La", 0.6914, 0.3086, 0.3086], ["La", 0.3086, 0.6914, 0.6914], ["La", 0.3086, 0.6914, 0.3086], ["La", 0.6914, 0.3086, 0.6914], ["La", 0.3086, 0.3086, 0.6914], ["La", 0.6914, 0.6914, 0.3086], ["La", 0.9388, 0.5612, 0.5612], ["La", 0.5612, 0.9388, 0.9388], ["La", 0.5612, 0.9388, 0.5612], ["La", 0.9388, 0.5612, 0.9388], ["La", 0.5612, 0.5612, 0.9388], ["La", 0.9388, 0.9388, 0.5612], ["Ru", 0.886, 0.886, 0.886], ["Ru", 0.886, 0.886, 0.3419], ["Ru", 0.886, 0.3419, 0.886], ["Ru", 0.3419, 0.886, 0.886], ["Cd", 0.3276, 0.3276, 0.3276], ["Cd", 0.3276, 0.3276, 0.0171], ["Cd", 0.3276, 0.0171, 0.3276], ["Cd", 0.0171, 0.3276, 0.3276]]}, "notes_on_the_results": {"doubts": ["In HSE06 the program warned of a possible lower state, with a gap or unpaired spins, though true metals can get that warning too. None was searched for.", "In r²SCAN its bands' parts of the mean Hall coefficient for equal paths nearly cancel, so unequal scattering could change even its sign.", "In r²SCAN with spin–orbit coupling the run for a better Hall tensor at 295 K gave no value, so it's that of the program's orbits, and may be 10% off or much more.", "In PBEsol and HSE06 the Hall tensor's terms change sharply with energy, which our row of energies may not resolve, so at 295 K it may be 10% off or more."]}, "run_times": ["r²SCAN relaxation of the crystal, with a search for lower electronic states, in our DFT code (24 atoms): 620 s on 32 vCPUs (AMD EPYC 9755).", "r²SCAN Fermi sheets at 295 K, with their orbits in a magnetic field, in our DFT code, in which at least one calculation stopped for want of memory: 627 s on 16 vCPUs (Intel Xeon).", "r²SCAN Fermi sheets at 295 K, with their orbits in a magnetic field, in our DFT code (24 atoms): 257 s on 16 vCPUs (AMD EPYC 9755).", "r²SCAN Fermi sheets at 0 K, with their orbits in a magnetic field, in our DFT code, 2 runs (24 atoms): 135 to 270 s each on 16 vCPUs (Intel Xeon).", "PBEsol Fermi sheets at 295 K, with their orbits in a magnetic field, in our DFT code, in which at least one calculation stopped for want of memory: 510 s on 16 vCPUs (Intel Xeon).", "PBEsol Fermi sheets at 295 K, with their orbits in a magnetic field, in our DFT code (24 atoms): 200 s on 16 vCPUs (Intel Xeon).", "PBEsol Fermi sheets at 0 K, with their orbits in a magnetic field, in our DFT code (24 atoms): 113 s on 16 vCPUs (Intel Xeon).", "LAK Fermi sheets at 295 K, with their orbits in a magnetic field, in our DFT code, in which at least one calculation stopped for want of memory: 263 s on 16 vCPUs (AMD EPYC).", "LAK Fermi sheets at 295 K, with their orbits in a magnetic field, in our DFT code (24 atoms): 286 s on 16 vCPUs (Intel Xeon).", "HSE06 Fermi sheets at 295 K, with their orbits in a magnetic field, in our DFT code, in which at least one calculation stopped for want of memory: 703 s on 16 vCPUs (Intel Xeon).", "HSE06 Fermi sheets at 295 K, with their orbits in a magnetic field, in our DFT code (24 atoms): 294 s on 16 vCPUs (Intel Xeon).", "HSE06 Fermi sheets at 0 K, with their orbits in a magnetic field, in our DFT code (24 atoms): 634 s on 16 vCPUs (Intel Xeon).", "r²SCAN with spin–orbit coupling Fermi sheets at 295 K, with their orbits in a magnetic field, in our DFT code, in which at least one calculation stopped for want of memory, 2 runs: 693 to 1,951 s each on 16 vCPUs (Intel Xeon).", "r²SCAN with spin–orbit coupling Fermi sheets at 295 K, with their orbits in a magnetic field, in our DFT code (24 atoms): 246 s on 32 vCPUs (AMD EPYC).", "r²SCAN with spin–orbit coupling Fermi sheets at 0 K, with their orbits in a magnetic field, in our DFT code (24 atoms): 1,363 s on 16 vCPUs (Intel Xeon).", "r²SCAN Fermi sheets at 295 K, for the sum over their triangles, in our DFT code, in which at least one calculation stopped for want of memory, 2 runs: 315 to 558 s each on 16 vCPUs (Intel Xeon).", "r²SCAN Fermi sheets at 295 K, for the sum over their triangles, in our DFT code, 2 runs (24 atoms): 1,620 to 1,753 s each on 32 vCPUs (AMD EPYC, Intel Xeon).", "PBEsol Fermi sheets at 295 K, for the sum over their triangles, in our DFT code, in which at least one calculation stopped for want of memory: 402 s on 16 vCPUs (Intel Xeon).", "PBEsol Fermi sheets at 295 K, for the sum over their triangles, in our DFT code, in which at least one calculation stopped for want of memory: 339 s on 32 vCPUs (AMD EPYC).", "PBEsol Fermi sheets at 295 K, for the sum over their triangles, in our DFT code (24 atoms): 2,257 s on 32 vCPUs (Intel Xeon).", "LAK Fermi sheets at 295 K, for the sum over their triangles, in our DFT code, in which at least one calculation stopped for want of memory, 2 runs: 279 to 349 s each on 16 vCPUs (AMD EPYC, Intel Xeon).", "LAK Fermi sheets at 295 K, for the sum over their triangles, in our DFT code, in which at least one calculation stopped for want of memory, 2 runs: 314 to 598 s each on 32 vCPUs (AMD EPYC, Intel Xeon).", "LAK Fermi sheets at 295 K, for the sum over their triangles, in our DFT code, 2 runs (24 atoms): 854 to 1,760 s each on 32 vCPUs (AMD EPYC).", "HSE06 Fermi sheets at 295 K, for the sum over their triangles, in our DFT code, in which at least one calculation stopped for want of memory: 358 s on 16 vCPUs (AMD EPYC).", "HSE06 Fermi sheets at 295 K, for the sum over their triangles, in our DFT code (24 atoms): 1,672 s on 32 vCPUs (Intel Xeon).", "r²SCAN with spin–orbit coupling Fermi sheets at 295 K, for the sum over their triangles, in our DFT code, in which at least one calculation stopped for want of memory: 2,067 s on 16 vCPUs (Intel Xeon).", "r²SCAN with spin–orbit coupling Fermi sheets at 295 K, for the sum over their triangles, in our DFT code, in which at least one calculation stopped for want of memory, 2 runs: 705 to 1,272 s each on 32 vCPUs (AMD EPYC, Intel Xeon)."]}